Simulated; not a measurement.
{"material": "Pd₂Ge on AlGaN₂(10-10)", "family": "contacts to nitride semiconductors", "design": {"semiconductor": "AlGaN2", "face": "(10-10)", "contact": "Pd2Ge"}, "name": "Pd₂Ge on AlGaN₂(10-10)", "semiconductor": "AlGaN2", "semiconductor_face": "(10-10)", "contact": "Pd2Ge", "contact_structure": "Fe₂P type", "contact_space_group": "P-62m", "spin": "none, so any magnetic order is left out", "terminating_element": null, "segregated_element": null, "method": "Periodic cells of alternating semiconductor and contact, each with two interfaces and its own orientation of the contact, which takes the strain. The learned potential PET-MAD chose each cell's endings and arrangement. Our DFT code then relaxed all but the semiconductor's middle in r²SCAN (PAW, 480 eV). A barrier joins r²SCAN's Fermi level to the bulk's HSE06 band edges through the electrostatic potential in that middle, with spin–orbit coupling in the valence edge. It is the named face's, and the interface energy is the mean of that face's and the opposite one's. The interface energy is against the bulk semiconductor and the strained contact, whose strain energy is the learned potential's, at the chemical potentials given, which are in the middle of any range that is left free, and against the pure element for any added atoms. That with no reservoir has each cell at the potentials that favour it least, of those that the two crystals allow with the difference between the two mixed elements held as given. A relaxation has settled once its forces are under 0.12 eV/Å and the next step promises under 0.03 eV, or once they are under 0.35 eV/Å and two steps have gained under 0.03 eV.", "check_against_measurements": {"summary": "This method failed its comparison with measurements on such contacts. Against published electron barriers of 13 contacts on GaN and AlN, it was 1.16 eV off (root mean square), though studies of n-type and p-type layers differ by more than that among themselves. Within one study, the difference between two contacts was 1.00 eV off, which is worse than the 0.42 eV of predicting none. AlGaN₂, BN, most compounds and interface energies are unchecked. That comparison came before the search was made to favour stoichiometric faces, and a rerun of most of its cases was still worse than predicting none. The calculated gaps of GaN and AlN are 3.15 and 5.61 eV, against a measured 3.43 (Liu et al., MRS Proceedings) and 6.02 (Physical Review B 82, 075208, 2010). So these values are this method's, and aren't known to be a real contact's.", "properties": {}}, "notes": ["with one cell, the barrier is that of the arrangement found, and another search could give a different one", "this face is nonpolar, but the ordered crystal's two sides differ, so the barrier is one side's, and is rough, as the potential's slope in the semiconductor's middle is followed in a straight line to the face", "every interface is clean and at 0 K; the search lets the outer 3 to 4 Å of each crystal mix, which for a reactive metal can take up most or all of the contact, as that may be only 11 Å thick", "the search is short and can miss the lowest arrangement, and the barriers have no image lowering or band bending", "the k-mesh is shifted to leave out the zone's centre, so states at a band's very edge aren't sampled; a negative barrier means that the Fermi level lies in the band, and its size is rough", "VASP supplied the band edges' small steps from the k-mesh to the true extrema, and the spin–orbit shift", "the two mixed elements' chemical potentials differ as the energies of formation of AlN and GaN do, or as nearly as the contact allows", "in choosing the cells, any more or less N than a stoichiometric face has was priced at whichever end of the semiconductor's range of chemical potentials favours it least", "AlGaN₂ is an ordered crystal, which stands for the alloy with equal parts"], "electron_barrier_eV": 1.96, "hole_barrier_eV": 2.22, "hse06_band_gap_eV": 4.18, "interface_energy_J_per_m2": 2.0, "interface_energy_with_no_reservoir_J_per_m2": 2.05, "values_are": "means over the cells", "cells_without_a_result": 0, "barrier_standard_error_eV": 0.27, "barrier_standard_error_is": "from the 0.27 eV by which such a contact's cells usually scatter", "chemical_potentials_against_the_elements_eV": {"Al": -2.6, "Ga": -0.65, "N": -0.65, "Pd": -0.4, "Ge": -0.8}, "cells": [{"contact_face": "(10-10)", "contact_strains_percent": [-2.8, -5.9], "area_angstrom2": 64.1, "formula": "Al36Ga36Ge22N72Pd45", "electron_barrier_eV": 1.96, "hole_barrier_eV": 2.22, "interface_energy_J_per_m2": 2.0, "rough_electron_barrier_at_the_opposite_face_eV": 1.94, "k_mesh": [4, 4, 1], "largest_force_eV_per_angstrom": 0.069, "relaxation_settled": true, "thickest_mixed_layer_angstrom": 0.0, "contact_atoms": 67, "contact_atoms_over_3.6_angstrom_from_the_semiconductors": 51, "structure_from_the_learned_potential": {"lattice_angstrom": [[6.291, 0.0, 0.0], [0.0, 10.195, 0.0], [-1.683, 4.419, 40.708]], "species": ["Pd", "Pd", "Pd", "Ge", "Ge", "Ge", "Pd", "Pd", "Pd", "Pd", "Pd", "Pd", "Pd", "Pd", "Pd", "Ge", "Ge", "N", "Al", "N", "Al", "Al", "N", "N", "Al", "Ga", "N", "Ga", "N", "Ga", "N", "N", "Ga", "N", "Al", "N", "Al", "N", "Al", "Al", "N", "N", "N", "N", "N", "Ga", "Ga", "Ga", "Ga", "Al", "N", "Al", "N", "Al", "N", "Al", "N", "Ga", "N", "Ga", "N", "Ga", "N", "Ga", "N", "Al", "N", "Al", "N", "Al", "N", "Al", "N", "Ga", "N", "Ga", "N", "Ga", "N", "Ga", "N", "Al", "N", "Al", "N", "Al", "N", "Al", "N", "Ga", "N", "Ga", "N", "Ga", "N", "Ga", "N", "Al", "N", "Al", "N", "Al", "N", "Al", "N", "Ga", "N", "Ga", "N", "Ga", "N", "Ga", "N", "Al", "N", "Al", "N", "Al", "N", "Al", "N", "Ga", "N", "Ga", "N", "Ga", "N", "Ga", "N", "Al", "Al", "Al", "Al", "N", "N", "N", "N", "N", "N", "Ga", "N", "N", "Ga", "Ga", "Ga", "Al", "Al", "N", "Al", "Al", "N", "N", "N", "N", "N", "N", "N", "Ga", "Ga", "Ga", "Ga", "Ge", "Ge", "Pd", "Pd", "Pd", "Pd", "Pd", "Ge", "Ge", "Pd", "Pd", "Ge", "Pd", "Pd", "Pd", "Pd", "Pd", "Ge", "Ge", "Ge", "Pd", "Pd", "Pd", "Pd", "Pd", "Pd", "Ge", "Ge", "Ge", "Pd", "Pd", "Pd", "Pd", "Pd", "Pd", "Pd", "Pd", "Pd", "Ge", "Ge", "Ge", "Pd", "Pd", "Pd", "Ge", "Ge", "Ge", "Pd", "Pd", "Pd"], "cartesian_positions_angstrom": [[4.924, 8.51, -16.033], [5.041, 5.124, -16.05], [4.854, 1.9, -15.821], [0.579, 3.521, -15.496], [0.505, 6.919, -15.59], [0.315, 10.224, -15.313], [2.867, 6.799, -15.21], [2.938, 3.804, -14.933], [2.688, 9.722, -14.978], [1.052, 5.372, -13.68], [4.801, 0.353, -13.46], [6.181, 8.107, -13.488], [5.77, 3.08, -13.361], [4.528, 5.671, -13.373], [1.277, 1.03, -13.247], [3.683, 8.099, -13.272], [3.38, 2.38, -13.089], [3.184, 8.344, -11.416], [3.152, 5.075, -11.364], [3.151, 3.186, -11.349], [6.261, 5.094, -11.33], [3.153, 10.222, -11.3], [0.007, 8.326, -11.334], [6.258, 3.235, -11.281], [6.27, 10.18, -11.273], [1.586, 7.641, -10.535], [1.588, 5.685, -10.5], [1.544, 2.548, -10.462], [4.696, 5.7, -10.434], [4.746, 7.649, -10.447], [1.58, 0.594, -10.421], [4.705, 0.601, -10.385], [4.727, 2.549, -10.385], [1.589, 8.292, -8.683], [1.575, 5.107, -8.631], [1.571, 3.215, -8.644], [4.712, 5.104, -8.598], [4.715, 8.305, -8.633], [1.577, 10.184, -8.594], [4.713, 10.191, -8.573], [4.708, 3.218, -8.594], [0.005, 5.682, -7.734], [3.138, 5.68, -7.724], [0.005, 0.58, -7.712], [3.138, 0.58, -7.704], [0.014, 7.646, -7.735], [3.143, 7.641, -7.723], [0.005, 2.55, -7.708], [3.131, 2.546, -7.704], [3.144, 0.005, -5.886], [3.144, 8.306, -5.911], [3.144, 5.108, -5.895], [3.142, 3.214, -5.901], [0.002, 0.005, -5.89], [0.003, 8.305, -5.919], [0.003, 5.111, -5.899], [0.001, 3.216, -5.904], [1.573, 7.647, -4.994], [1.573, 5.681, -4.994], [1.573, 2.55, -4.994], [1.573, 0.584, -4.994], [4.718, 7.647, -4.994], [4.718, 5.681, -4.994], [4.718, 2.55, -4.994], [4.718, 0.584, -4.994], [4.718, 0.012, -3.178], [4.718, 8.314, -3.178], [4.718, 5.109, -3.178], [4.718, 3.217, -3.178], [1.573, 0.012, -3.178], [1.573, 8.314, -3.178], [1.573, 5.109, -3.178], [1.573, 3.217, -3.178], [3.145, 7.647, -2.27], [3.145, 5.681, -2.27], [3.145, 2.55, -2.27], [3.145, 0.584, -2.27], [0.0, 7.647, -2.27], [0.0, 5.681, -2.27], [0.0, 2.55, -2.27], [0.0, 0.584, -2.27], [0.0, 0.012, -0.454], [0.0, 8.314, -0.454], [0.0, 5.109, -0.454], [0.0, 3.217, -0.454], [3.145, 0.012, -0.454], [3.145, 8.314, -0.454], [3.145, 5.109, -0.454], [3.145, 3.217, -0.454], [4.718, 7.647, 0.454], [4.718, 5.681, 0.454], [4.718, 2.55, 0.454], [4.718, 0.584, 0.454], [1.573, 7.647, 0.454], [1.573, 5.681, 0.454], [1.573, 2.55, 0.454], [1.573, 0.584, 0.454], [1.573, 0.012, 2.27], [1.573, 8.314, 2.27], [1.573, 5.109, 2.27], [1.573, 3.217, 2.27], [4.718, 0.012, 2.27], [4.718, 8.314, 2.27], [4.718, 5.109, 2.27], [4.718, 3.217, 2.27], [0.0, 7.647, 3.178], [0.0, 5.681, 3.178], [0.0, 2.55, 3.178], [0.0, 0.584, 3.178], [3.145, 7.647, 3.178], [3.145, 5.681, 3.178], [3.145, 2.55, 3.178], [3.145, 0.584, 3.178], [3.145, 0.012, 4.994], [3.145, 8.314, 4.994], [3.145, 5.109, 4.994], [3.145, 3.217, 4.994], [0.0, 0.012, 4.994], [0.0, 8.314, 4.994], [0.0, 5.109, 4.994], [0.0, 3.217, 4.994], [1.574, 7.652, 5.902], [1.575, 5.686, 5.905], [1.576, 2.556, 5.897], [1.574, 0.59, 5.899], [4.718, 7.65, 5.898], [4.716, 5.685, 5.9], [4.715, 2.553, 5.894], [4.715, 0.589, 5.896], [4.716, 5.114, 7.705], [4.71, 10.208, 7.697], [1.578, 10.209, 7.701], [1.583, 5.12, 7.714], [4.713, 8.316, 7.727], [4.709, 3.219, 7.725], [1.583, 3.223, 7.73], [1.579, 8.314, 7.738], [6.286, 5.701, 8.594], [6.284, 0.585, 8.582], [6.29, 2.543, 8.588], [3.147, 0.589, 8.619], [3.159, 5.682, 8.643], [6.286, 7.658, 8.626], [3.153, 7.646, 8.64], [3.146, 2.549, 8.638], [0.033, 5.135, 10.38], [0.024, 10.204, 10.378], [6.282, 3.252, 10.403], [3.117, 10.207, 10.434], [3.14, 5.119, 10.465], [6.281, 8.321, 10.477], [3.16, 8.319, 10.489], [3.156, 3.233, 10.52], [1.554, 0.665, 11.2], [1.57, 5.711, 11.247], [4.722, 0.624, 11.224], [4.743, 5.705, 11.325], [1.584, 7.629, 11.361], [1.532, 2.563, 11.315], [4.751, 2.573, 11.338], [4.726, 7.692, 11.459], [5.129, 5.086, 13.078], [4.988, 0.252, 13.086], [1.278, 4.882, 13.289], [1.157, 0.499, 13.35], [0.873, 7.76, 13.716], [5.645, 2.69, 13.692], [3.872, 8.344, 13.781], [1.731, 2.718, 14.441], [2.597, 6.381, 14.886], [3.615, 1.161, 14.951], [3.649, 4.139, 14.835], [2.034, 9.408, 15.221], [5.325, 6.336, 15.182], [5.752, 9.537, 15.445], [1.152, 1.303, 16.421], [1.18, 4.542, 16.22], [1.206, 7.606, 16.668], [5.059, 1.192, 17.053], [5.154, 4.355, 16.918], [5.06, 7.905, 17.106], [3.195, 2.852, 17.349], [3.381, 6.059, 17.365], [3.194, 9.591, 17.418], [0.156, 2.864, 18.597], [0.004, 6.053, 18.641], [0.202, 9.581, 18.62], [1.976, 1.168, 18.932], [1.945, 4.555, 18.938], [1.949, 7.755, 19.04], [4.333, 1.136, 19.462], [4.282, 4.345, 19.471], [4.325, 7.893, 19.445], [0.57, 1.1, 20.947], [0.587, 4.499, 21.083], [0.543, 7.795, 21.066], [2.712, 2.814, 21.331], [2.718, 6.151, 21.096], [2.697, 9.526, 21.127], [5.147, 2.815, 21.19], [5.119, 6.112, 21.027], [5.171, 9.552, 21.052], [4.418, 1.006, 22.706], [4.412, 4.607, 22.886], [4.443, 7.778, 22.737], [2.008, 1.009, 23.055], [1.988, 4.536, 23.255], [2.012, 7.775, 23.122], [0.233, 2.735, 23.366], [0.212, 6.147, 23.883], [0.236, 9.51, 23.422]]}, "structure_relaxed_in_r2scan": {"lattice_angstrom": [[6.291, 0.0, 0.0], [0.0, 10.195, 0.0], [-1.541, 4.411, 40.664]], "species": ["Pd", "Pd", "Pd", "Ge", "Ge", "Ge", "Pd", "Pd", "Pd", "Pd", "Pd", "Pd", "Pd", "Pd", "Pd", "Ge", "Ge", "N", "Al", "N", "Al", "Al", "N", "N", "Al", "Ga", "N", "Ga", "N", "Ga", "N", "N", "Ga", "N", "Al", "N", "Al", "N", "Al", "Al", "N", "N", "N", "N", "N", "Ga", "Ga", "Ga", "Ga", "Al", "N", "Al", "N", "Al", "N", "Al", "N", "Ga", "N", "Ga", "N", "Ga", "N", "Ga", "N", "Al", "N", "Al", "N", "Al", "N", "Al", "N", "Ga", "N", "Ga", "N", "Ga", "N", "Ga", "N", "Al", "N", "Al", "N", "Al", "N", "Al", "N", "Ga", "N", "Ga", "N", "Ga", "N", "Ga", "N", "Al", "N", "Al", "N", "Al", "N", "Al", "N", "Ga", "N", "Ga", "N", "Ga", "N", "Ga", "N", "Al", "N", "Al", "N", "Al", "N", "Al", "N", "Ga", "N", "Ga", "N", "Ga", "N", "Ga", "N", "Al", "Al", "Al", "Al", "N", "N", "N", "N", "N", "N", "Ga", "N", "N", "Ga", "Ga", "Ga", "Al", "Al", "N", "Al", "Al", "N", "N", "N", "N", "N", "N", "N", "Ga", "Ga", "Ga", "Ga", "Ge", "Ge", "Pd", "Pd", "Pd", "Pd", "Pd", "Ge", "Ge", "Pd", "Pd", "Ge", "Pd", "Pd", "Pd", "Pd", "Pd", "Ge", "Ge", "Ge", "Pd", "Pd", "Pd", "Pd", "Pd", "Pd", "Ge", "Ge", "Ge", "Pd", "Pd", "Pd", "Pd", "Pd", "Pd", "Pd", "Pd", "Pd", "Ge", "Ge", "Ge", "Pd", "Pd", "Pd", "Ge", "Ge", "Ge", "Pd", "Pd", "Pd"], "cartesian_positions_angstrom": [[4.849, 8.589, -15.934], [4.932, 5.11, -16.027], [4.65, 1.887, -15.878], [0.429, 3.399, -15.568], [0.395, 6.941, -15.622], [0.274, 10.34, -15.402], [2.759, 6.856, -15.192], [2.774, 3.804, -14.952], [2.584, 9.739, -14.915], [0.92, 5.398, -13.736], [4.774, 0.361, -13.5], [6.169, 8.058, -13.448], [5.713, 3.155, -13.369], [4.4, 5.696, -13.405], [1.204, 1.196, -13.309], [3.672, 8.131, -13.293], [3.37, 2.414, -13.115], [3.199, 8.359, -11.408], [3.176, 5.075, -11.362], [3.159, 3.183, -11.326], [6.266, 5.102, -11.36], [3.183, 10.241, -11.318], [0.022, 8.346, -11.31], [6.259, 3.255, -11.245], [6.287, 10.2, -11.326], [1.603, 7.646, -10.543], [1.6, 5.689, -10.492], [1.545, 2.554, -10.469], [4.715, 5.707, -10.408], [4.757, 7.658, -10.454], [1.595, 0.596, -10.431], [4.731, 0.604, -10.373], [4.737, 2.549, -10.385], [1.598, 8.295, -8.673], [1.581, 5.108, -8.647], [1.579, 3.214, -8.632], [4.723, 5.107, -8.604], [4.724, 8.306, -8.622], [1.584, 10.189, -8.619], [4.727, 10.194, -8.586], [4.713, 3.219, -8.579], [0.016, 5.684, -7.724], [3.144, 5.682, -7.716], [0.016, 0.582, -7.706], [3.146, 0.581, -7.703], [0.022, 7.646, -7.741], [3.15, 7.641, -7.728], [0.012, 2.549, -7.714], [3.137, 2.545, -7.708], [3.144, 0.005, -5.895], [3.145, 8.306, -5.904], [3.143, 5.106, -5.902], [3.143, 3.212, -5.893], [0.004, 0.005, -5.897], [0.004, 8.305, -5.912], [0.004, 5.109, -5.905], [0.002, 3.213, -5.897], [1.573, 7.647, -4.994], [1.573, 5.681, -4.994], [1.573, 2.55, -4.994], [1.573, 0.584, -4.994], [4.718, 7.647, -4.994], [4.718, 5.681, -4.994], [4.718, 2.55, -4.994], [4.718, 0.584, -4.994], [4.718, 0.012, -3.178], [4.718, 8.314, -3.178], [4.718, 5.109, -3.178], [4.718, 3.217, -3.178], [1.573, 0.012, -3.178], [1.573, 8.314, -3.178], [1.573, 5.109, -3.178], [1.573, 3.217, -3.178], [3.145, 7.647, -2.27], [3.145, 5.681, -2.27], [3.145, 2.55, -2.27], [3.145, 0.584, -2.27], [0.0, 7.647, -2.27], [0.0, 5.681, -2.27], [0.0, 2.55, -2.27], [0.0, 0.584, -2.27], [0.0, 0.012, -0.454], [0.0, 8.314, -0.454], [0.0, 5.109, -0.454], [0.0, 3.217, -0.454], [3.145, 0.012, -0.454], [3.145, 8.314, -0.454], [3.145, 5.109, -0.454], [3.145, 3.217, -0.454], [4.718, 7.647, 0.454], [4.718, 5.681, 0.454], [4.718, 2.55, 0.454], [4.718, 0.584, 0.454], [1.573, 7.647, 0.454], [1.573, 5.681, 0.454], [1.573, 2.55, 0.454], [1.573, 0.584, 0.454], [1.573, 0.012, 2.27], [1.573, 8.314, 2.27], [1.573, 5.109, 2.27], [1.573, 3.217, 2.27], [4.718, 0.012, 2.27], [4.718, 8.314, 2.27], [4.718, 5.109, 2.27], [4.718, 3.217, 2.27], [0.0, 7.647, 3.178], [0.0, 5.681, 3.178], [0.0, 2.55, 3.178], [0.0, 0.584, 3.178], [3.145, 7.647, 3.178], [3.145, 5.681, 3.178], [3.145, 2.55, 3.178], [3.145, 0.584, 3.178], [3.145, 0.012, 4.994], [3.145, 8.314, 4.994], [3.145, 5.109, 4.994], [3.145, 3.217, 4.994], [0.0, 0.012, 4.994], [0.0, 8.314, 4.994], [0.0, 5.109, 4.994], [0.0, 3.217, 4.994], [1.573, 7.648, 5.912], [1.575, 5.685, 5.901], [1.576, 2.551, 5.907], [1.575, 0.589, 5.893], [4.718, 7.646, 5.905], [4.716, 5.684, 5.894], [4.713, 2.549, 5.904], [4.715, 0.588, 5.888], [4.712, 5.107, 7.708], [4.708, 10.202, 7.698], [1.576, 10.203, 7.705], [1.58, 5.114, 7.72], [4.711, 8.308, 7.723], [4.701, 3.211, 7.725], [1.58, 3.215, 7.73], [1.573, 8.306, 7.736], [6.282, 5.695, 8.585], [6.281, 0.581, 8.568], [6.285, 2.536, 8.604], [3.148, 0.586, 8.606], [3.157, 5.676, 8.632], [6.28, 7.648, 8.646], [3.15, 7.638, 8.653], [3.14, 2.542, 8.662], [0.02, 5.136, 10.387], [0.019, 10.195, 10.374], [6.264, 3.25, 10.399], [3.116, 10.2, 10.432], [3.137, 5.118, 10.471], [6.271, 8.311, 10.481], [3.153, 8.315, 10.473], [3.138, 3.229, 10.528], [1.55, 0.683, 11.146], [1.564, 5.715, 11.219], [4.726, 0.613, 11.215], [4.736, 5.71, 11.317], [1.586, 7.624, 11.38], [1.505, 2.574, 11.358], [4.733, 2.566, 11.366], [4.71, 7.701, 11.515], [5.128, 5.078, 13.08], [5.025, 0.237, 13.081], [1.259, 4.884, 13.285], [1.202, 0.492, 13.298], [0.875, 7.822, 13.711], [5.676, 2.688, 13.666], [3.788, 8.415, 13.787], [1.774, 2.758, 14.421], [2.564, 6.382, 14.84], [3.64, 1.203, 14.898], [3.67, 4.173, 14.845], [2.009, 9.496, 15.24], [5.346, 6.371, 15.159], [5.734, 9.579, 15.431], [1.121, 1.362, 16.368], [1.162, 4.572, 16.233], [1.207, 7.662, 16.625], [5.06, 1.222, 17.054], [5.15, 4.338, 16.941], [5.068, 7.932, 17.099], [3.16, 2.823, 17.342], [3.379, 6.09, 17.294], [3.2, 9.669, 17.396], [0.16, 2.848, 18.585], [0.021, 6.09, 18.582], [0.178, 9.636, 18.584], [1.986, 1.161, 18.969], [1.953, 4.564, 18.88], [1.96, 7.785, 18.983], [4.334, 1.167, 19.468], [4.285, 4.375, 19.417], [4.318, 7.929, 19.421], [0.58, 1.12, 20.991], [0.619, 4.5, 21.023], [0.573, 7.844, 21.023], [2.728, 2.833, 21.298], [2.729, 6.173, 21.033], [2.719, 9.567, 21.128], [5.158, 2.85, 21.16], [5.155, 6.126, 20.944], [5.18, 9.584, 21.031], [4.386, 1.056, 22.679], [4.415, 4.654, 22.819], [4.449, 7.772, 22.659], [1.993, 1.074, 23.084], [2.021, 4.469, 23.212], [2.038, 7.903, 23.076], [0.174, 2.792, 23.392], [0.303, 6.172, 23.689], [0.192, 9.548, 23.433]]}}], "run_times": ["structure search with the learned potential PET-MAD (211 atoms): 897 s on 16 vCPUs (AMD EPYC).", "r²SCAN relaxation in our DFT code (211 atoms): 435 s on 16 vCPUs (AMD EPYC).", "r²SCAN single point in our DFT code (211 atoms): 1,984 s on 16 vCPUs (AMD EPYC)."]}